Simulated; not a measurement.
{"formula": "Al2SiS", "space_group": "I-42d", "property": "pair of antisites", "of": {"defect": "Al and Si on each other's sites", "charge": 0}, "method": {"name": "r²SCAN supercell, relaxed in a fixed cell", "program": "dft", "known_error": "It wasn't checked against measurement; in our tests larger cells changed it by up to 0.52 eV, and may change it by more where the two atoms aren't neighbours or leave their sites."}, "notes": ["Two nearby atoms of unlike elements, from among Al and Si, were exchanged in a supercell of 64 atoms that repeats every 11.1 Å, and all atoms were relaxed in the fixed cell.", "Only the neutral defect was calculated, though in a crystal with a gap a charged one may cost less.", "The remaining notes are on the crystal's structure and ground state.", "The gap in r²SCAN is typically 20 to 30% too narrow, by our tests."], "structure": {"cell": {"a": 5.545, "c": 11.265}, "sites": [["Al", "8d", 0.2469, 0.25, 0.125], ["Si", "4a", 0, 0, 0], ["S", "4b", 0, 0, 0.5]], "relaxed_in": "r²SCAN", "starting_structure": "a calculated one from the Alexandria database"}, "values": {"energy_to_exchange_two_nearby_atoms_eV": 2.5}, "ground_state": {"method": "r²SCAN", "program": "dft", "energy_above_hull_meV_per_atom": 77, "magnetic_order": "none"}, "notes_on_the_results": {"notes": ["The pair is Al–Si (2.40 Å), whose exchange takes 2.50 eV.", "The mean distance to the atoms that were nearest to each site goes from 2.41 to 2.37 Å with Si on Al's site (1 Al, 1 Si and 2 S) and from 2.40 to 2.45 Å with Al on Si's site (1 Si and 3 Al).", "The crystal's gap in r²SCAN is 1.42 eV, and the swap leaves 4.0 electrons in it, about 0.3 eV above the valence band.", "A learned potential (PET-OMat) gave DFT its first guess, and found no other low minimum by pushing the atoms around this pair, leaving aside any in which it goes back."]}, "run_times": {"this_property": ["The learned potential PET-OMat, relaxations of a supercell with an antisite pair (64 atoms, 1 defect position): 27 s on 16 vCPUs (AMD EPYC).", "r²SCAN relaxation in a fixed cell, 2 runs (64 atoms, 9 k-points): 21 s (4 steps) and 28 s (5 steps) on 16 vCPUs (Intel Xeon).", "r²SCAN single point, 3 runs (64 atoms): from 11 s (16 k-points) to 46 s (9 k-points, spin-polarised) on 16 vCPUs, summing to 89 s.", "r²SCAN single point, 2 runs (8 atoms): 8 s (72 k-points) and 9 s (128 k-points) on 4 vCPUs (Intel Xeon).", "Together these used 45 vCPU-minutes.", "Its runs, timed or not, include those on the perfect crystal."]}}